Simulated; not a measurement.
{"formula": "C11H10O3", "space_group": "P2_1", "property": "point defect", "of": {"defect": "H vacancy", "site": ["H", "2a", 0.0834, 0.0607, 0.4752]}, "method": {"name": "HSE06 supercell at one k-point, with the atoms held where r²SCAN+rVV10 left them after a search in PBEsol, and corrected for its size", "program": "VASP 6.6.1, with our DFT code for the band gap and the permittivities, and pydefect 0.10.1 for the correction"}, "notes": ["The remaining notes are on the crystal's structure and ground state.", "In a crystal of molecules, the gap in r²SCAN+rVV10 was typically 35 to 45% narrower than by G₀W₀ in our tests."], "caution": "Some of these results are doubtful; see the notes after them.", "structure": {"cell": {"a": 7.107, "b": 6.103, "c": 10.294, "beta": 99.34}, "sites": [["C", "2a", 0.0067, 0.0001, 0.0682], ["C", "2a", 0.0017, 0.5, 0.7923], ["C", "2a", 0.058, 0.5159, 0.5076], ["C", "2a", 0.0956, 0.5032, 0.3801], ["C", "2a", 0.1714, 0.481, 0.75], ["C", "2a", 0.2097, 0.9963, 0.0342], ["C", "2a", 0.2024, 0.4715, 0.615], ["C", "2a", 0.2764, 0.4428, 0.3565], ["C", "2a", 0.3842, 0.4126, 0.5898], ["C", "2a", 0.3901, 0.9841, 0.8632], ["C", "2a", 0.4201, 0.3972, 0.4616], ["H", "2a", -0.0144, 0.5377, 0.297], ["H", "2a", 0.0834, 0.0607, 0.4752], ["H", "2a", 0.1325, 0.0081, 0.2744], ["H", "2a", 0.2981, 0.4667, 0.8247], ["H", "2a", 0.301, 0.4314, 0.2555], ["H", "2a", 0.3592, 0.9915, 0.7563], ["H", "2a", 0.4794, 0.1216, 0.9023], ["H", "2a", 0.4607, 0.8304, 0.8955], ["H", "2a", 0.4389, 0.8506, 0.5556], ["H", "2a", 0.4966, 0.3815, 0.6723], ["O", "2a", 0.1309, 0.4998, 0.0206], ["O", "2a", 0.2066, 0.9955, 0.9054], ["O", "2a", 0.3533, 0.9928, 0.116]], "relaxed_in": "r²SCAN+rVV10", "starting_structure": "a measured one from the Crystallography Open Database"}, "values": {"host_band_gap_eV": 2.65, "stable_charges": [1, 0], "further_charges_may_be_stable": true, "transition_levels": [{"charges": "+1/0", "above_valence_band_eV": 0.54, "below_conduction_band_eV": 2.11}]}, "ground_state": {"method": "r²SCAN+rVV10", "program": "our DFT code", "energy_above_hull_meV_per_atom": 234, "magnetic_order": "none"}, "notes_on_the_results": {"notes": ["Charges from +3 to −1 were calculated, in a supercell of 96 atoms whose images lie 9.4 Å apart. There, at one mean-value k-point, away from Γ, VASP relaxed ten defect structures with PBEsol, and then, with r²SCAN+rVV10, the best at each charge that the defect held. A relaxation stops, often at its first step in the second functional, once it is predicted to gain under 4 meV more in the first or 8 meV in the second, and that gain is counted. One that runs out of steps may have up to 50 meV left. The size correction (after Kumagai and Oba) uses a static permittivity of 3.2 to 5.3 by axis. Of two sites it is on the one that is lowest at a charge of +1, by 0.29 eV in PBEsol. Its other charges were started only there, and on another site its levels may differ. Of the ten sites that H has, only three were calculated.", "VASP then ran HSE06 on three of the defect's structures and on the perfect cell, with the atoms held. Those are the states that were stable in r²SCAN or might become so, and the hybrid hasn't tested any other charge. The valence-band top is the perfect cell's highest level, moved by r²SCAN's step from its k-point to the true top, and the gap of 2.6 eV is HSE06's by our DFT code.", "A charge of −1 isn't counted, since its last carriers may belong to the host, and stay near the defect only in so small a cell. But it may be a real state of the defect.", "As the Fermi level rises through the gap, the defect's charge seems to go from +1 to 0, then −1. (+1/0) lies 0.54 eV above the valence-band top and 2.11 eV below the conduction-band bottom. (0/−1) isn't settled, and came out 2.31 eV above the valence-band top and 0.33 eV below the conduction-band bottom.", "Counting from the valence-band top, the study from r²SCAN+rVV10's energies, in the same gap, has (+1/0) at 0.46 eV. Not all of that study's levels are settled.", "At a charge of +1, its nearest C (at first 1.08 Å away) moves about 0.35 Å outwards, and two C have formed a bond of 1.60 Å. At a charge of 0, with one unpaired electron and 75% of the atoms' spin on five C and one O, its nearest C (at first 1.08 Å away) moves about 0.35 Å outwards, and two C have formed a bond of 1.57 Å. At a charge of −1, its nearest C (at first 1.08 Å away) moves about 0.35 Å outwards, and two C have formed a bond of 1.56 Å.", "It didn't settle on every site, so a lower one may have been missed.", "HSE06 often makes so wide a gap too narrow, by a few tenths of an eV or, in the widest, by over 2 eV, so levels may lie further from one edge or both than is given, and one just inside the true gap may be missed.", "The remaining notes are on the crystal's structure and ground state.", "Its volume ends 9% smaller and its cell's b ends 7% shorter than in the measured structure from which it began. The calculation leaves out thermal and zero-point expansion."], "on_the_method": {"known_error": "This sort of defect wasn't checked systematically, but donors' levels deeper than 0.1 eV were 0.3 eV from measured ones on average, and anion vacancies' 0.5 eV."}}, "run_times": {"this_property": ["Our DFT code, r²SCAN single point, 2 runs (48 atoms): 10 s (24 k-points) and 17 s (90 k-points) on 16 vCPUs (Intel Xeon).", "Our DFT code, r²SCAN single point with band energies, 3 runs (48 atoms): from 15 s (48 k-points, bands at 4 k-points) to 19 s (24 k-points, bands at 76 k-points) on 16 vCPUs, summing to 52 s.", "Our DFT code, HSE06 single point with band energies (48 atoms, 24 k-points, bands at 2 k-points): 8.4 min on 16 vCPUs (Intel Xeon).", "Our DFT code, r²SCAN DFPT Γ-point phonons, permittivity and Born charges with their ground state (48 atoms, 36 k-points, further k-points of its own for the field's response): 3.9 min on 16 vCPUs (Intel Xeon).", "pydefect, finite-size charge corrections, 11 runs: 2 to 4 s each on 4 vCPUs, summing to 29 s.", "Its runs, timed or not, include those on the perfect crystal, and the semilocal search for the defect's structures."]}}